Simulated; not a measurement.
{"material": "amorphous Si₆₈H₃₂ at 1.842 g/cm³", "nominal_atomic_percent": {"H": 32.0, "Si": 68.0}, "how_its_cells_were_made": "Learned potentials (NEPs) cooled 6 melts of about 131 atoms (starting temperature 2200 to 2400 K) at 4.8 to 21 K/ps, at the stated density. Of several coolings of each, the amorphous one of lowest energy was annealed by the learned potential PET-MAD. The amorphous ones were 6 from NEP89. VASP, in r²SCAN+rVV10 without spin, then relaxed each glass's atoms at 0 K. Springs hindered gas molecules from forming while it was hot. The density is an input. So fast a quench leaves far more dangling bonds than a real film has, and the composition may really crystallise or unmix.", "caution": "Some of these results are doubtful; see the notes after them.", "cell": "Number 6 of 6. One cell's values scatter about the glass's.", "atoms_in_the_cell": {"H": 42, "Si": 89}, "structure": {"method": "A learned potential's quench, last relaxed in r²SCAN+rVV10 by our DFT code.", "cubic_cell_side_angstrom": 13.184, "positions_angstrom": {"H": [[9.18, 0.94, 0.5], [10.95, 0.87, 2.94], [2.6, 0.39, 9.82], [11.34, 12.52, 11.65], [10.9, 2.59, 8.3], [9.3, 12.02, 1.6], [3.36, 2.4, 5.93], [1.7, 1.48, 12.28], [11.36, 10.24, 2.63], [5.01, 3.35, 4.96], [3.34, 3.21, 11.56], [12.75, 11.75, 2.15], [6.53, 11.96, 4.85], [5.14, 6.22, 5.97], [2.87, 4.95, 6.23], [0.05, 1.61, 9.74], [8.86, 11.75, 7.05], [6.98, 2.06, 10.38], [8.54, 1.98, 4.1], [5.25, 2.98, 11.67], [8.7, 10.82, 4.88], [12.57, 3.24, 11.57], [6.38, 4.45, 10.39], [10.3, 0.1, 6.09], [8.93, 2.65, 12.32], [12.29, 11.11, 0.38], [8.67, 1.23, 9.95], [9.06, 5.55, 8.8], [3.74, 2.13, 0.23], [7.15, 13.11, 3.32], [9.71, 9.07, 3.68], [11.69, 11.46, 9.28], [9.21, 9.91, 0.94], [5.87, 1.12, 5.62], [12.02, 5.66, 8.55], [6.5, 1.92, 2.18], [6.2, 6.29, 8.13], [9.46, 12.62, 8.58], [0.55, 13.1, 11.54], [11.13, 3.21, 0.97], [7.56, 1.41, 7.32], [1.59, 1.14, 5.07]], "Si": [[1.7, 4.21, 9.08], [2.32, 1.7, 0.43], [6.16, 0.95, 7.08], [1.04, 11.75, 11.13], [5.9, 4.04, 3.96], [4.55, 6.31, 1.23], [6.41, 9.59, 10.44], [10.34, 5.52, 11.82], [4.22, 6.34, 10.64], [12.63, 7.45, 3.61], [3.36, 10.91, 0.72], [2.48, 12.94, 1.76], [2.48, 7.23, 0.32], [11.94, 2.56, 7.21], [5.47, 4.14, 1.63], [9.96, 9.68, 11.05], [8.82, 12.69, 0.35], [12.16, 3.99, 1.71], [2.75, 2.0, 4.63], [5.27, 13.01, 11.55], [12.6, 3.33, 3.87], [8.37, 8.14, 3.52], [2.0, 5.76, 5.06], [1.29, 3.66, 1.3], [6.02, 9.74, 6.87], [9.94, 11.99, 11.58], [8.72, 4.07, 12.74], [3.57, 11.77, 4.98], [13.14, 11.27, 8.96], [3.96, 9.69, 10.28], [7.9, 4.44, 1.72], [0.58, 9.12, 8.44], [9.33, 6.08, 2.75], [11.64, 4.42, 5.7], [8.12, 8.75, 7.2], [9.47, 5.08, 4.93], [10.77, 7.34, 13.17], [5.7, 10.38, 0.95], [8.88, 6.3, 10.09], [12.96, 6.41, 5.71], [4.72, 6.48, 8.31], [12.11, 8.1, 7.16], [1.33, 5.28, 12.81], [1.32, 9.01, 3.61], [7.22, 5.21, 11.36], [2.81, 9.84, 8.18], [5.71, 10.72, 4.81], [6.45, 12.54, 0.4], [12.2, 1.04, 3.76], [0.08, 10.26, 12.81], [11.35, 9.36, 3.83], [4.58, 2.21, 8.39], [3.64, 4.44, 7.84], [3.37, 11.55, 11.61], [8.98, 8.88, 13.06], [13.04, 11.83, 6.58], [6.64, 8.85, 12.62], [11.52, 10.09, 6.04], [11.54, 6.26, 1.88], [13.15, 5.67, 9.52], [6.07, 6.2, 4.8], [2.7, 7.95, 11.25], [1.72, 3.87, 3.64], [5.76, 6.7, 12.41], [8.76, 12.93, 9.85], [3.96, 0.38, 3.46], [9.24, 10.56, 6.25], [0.55, 7.78, 10.31], [1.27, 11.18, 4.7], [2.82, 4.52, 11.13], [8.17, 7.0, 5.58], [6.63, 11.89, 10.01], [4.08, 8.36, 6.92], [0.71, 2.17, 8.52], [8.42, 8.57, 9.55], [3.14, 7.81, 4.68], [5.68, 11.94, 7.88], [0.5, 12.57, 2.97], [8.14, 3.4, 3.88], [12.54, 4.74, 11.56], [12.03, 8.65, 11.68], [11.72, 0.54, 5.99], [6.35, 9.44, 3.0], [1.7, 9.3, 1.21], [6.11, 0.51, 2.44], [2.65, 0.82, 8.38], [5.52, 1.98, 10.62], [3.4, 12.0, 7.35], [4.99, 7.55, 3.21]]}}, "density": {"method": "It's an input.", "g_per_cm3": 1.84}, "pressure": {"method": "The static pressure at that density, in r²SCAN+rVV10 by our DFT code.", "known_error": "It was within 1.5 GPa of VASP's in 19 films. It depends on the quench, and isn't a prediction of a deposited film's stress.", "gpa": -0.7}, "thermal_conductivity": {"method": "Calculated by the harmonic theory of Allen and Feldman, in r²SCAN+rVV10 without spin, by our plane-wave PAW DFT code. That relaxed the cell's atoms again at its volume, to 0.003 eV/Å, and found its force constants by perturbation theory, at 500 eV and the k-point (¼, ¼, ¼). They were interpolated to 4×4×4 wavevectors. The long-ranged forces of the Born charges are left out in this cell, where the filled and empty levels at that k-point, which may be a defect's, lie within 0.5 eV, and the levels there are smeared by 0.05 eV. A mode's diffusivity sums its couplings to the others by the heat flux, and we gave that sum's delta function a Gaussian's standard deviation of 1.1 meV, which is four spacings of the lower half of the modes. The modes have Bose–Einstein statistics, and the structure is frozen at every temperature. Anharmonicity, the long free paths of sound waves, any electrons' heat and a film's interfaces are left out.", "known_error": "It failed its check, and can read far too low. For 17 films of silicon nitride, silicon and carbon at room temperature, it gave a median 0.7 of the measured value, and 0.4 to 1.0 for eight in ten. It told them apart no better than one constant does. Hydrogenated silicon came out at a third of the measured value, and a bulk diamond-like carbon at under a tenth. Three carbon films read 0.8 to 1.5 at room temperature, and 0.4 to 0.9 at 100 K.", "at_300_k_w_per_m_k": 0.463, "along_x_y_and_z_at_300_k_w_per_m_k": [0.464, 0.448, 0.476], "by_temperature_w_per_m_k": {"100 K": 0.282, "150 K": 0.363, "200 K": 0.412, "250 K": 0.443, "300 K": 0.463, "400 K": 0.486, "500 K": 0.498, "600 K": 0.505}}, "notes_on_the_results": {"caution": ["Some or all of this glass's cells have partly unmixed, into domains about as wide as a cell. So the values can depend on the cell's size, and needn't be a uniform glass's."]}, "run_times": ["r²SCAN+rVV10 relaxation, perturbation theory and Allen–Feldman sums in our DFT code (131 atoms): 2,915 s on 16 vCPUs (AMD EPYC)."]}